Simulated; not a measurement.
{"material": "amorphous Sb₂₂Ge₁₂S₅₃Se₁₃", "family": "selector and phase-change alloys", "design": {"base": "S", "second": "Ge", "second_percent": 12, "third": "Se", "third_percent": 13, "fourth": "Sb", "fourth_percent": 22}, "nominal_atomic_percent": {"Ge": 12.0, "S": 53.0, "Sb": 22.0, "Se": 13.0}, "method": "One cell of this glass, which learned potentials quenched from the melt and DFT then relaxed. One cell's values scatter about the glass's. The melts were cooled under a load, which was chosen to bring six trial glasses near their measured densities. So fast a quench leaves more disorder than a real glass has, and the composition may really crystallise or unmix. VASP then calculated the cells in r²SCAN+rVV10 at one k-point, without spin. A learned potential proposes how the ions follow a strain or a field, and directions in which it slides are pinned. That can leave one cell's modulus a fifth too high. The moduli are Voigt's averages, an upper bound. Neighbours are counted within 0.4 Å of the sum of their covalent radii but not across four-membered rings, and their means are over the atoms. The mean bond length averages each kind of bond's median. The formation energy is from the elements' crystals and molecules, with no correction. The electrons' responses are plain r²SCAN's. The spectrum is of independent electrons on a finer mesh, with the empty bands raised by HSE06's shift. Tauc's line is fitted where α is 100,000 to 400,000 per cm. The index is at 1550 nm, from that spectrum alone. The index leaves out the defects' absorption, below the Tauc gap or under 0.25 eV in r²SCAN. A nearly gapless cell's index can be a fifth from the others'.", "check_against_measurements": {"summary": "Against measurements on chalcogenide films and glasses, this method's mean error, and its root-mean-square error in a change, were: density 3% low and 4% (32 cases, and 1 with no value); Young's modulus 14% low and 20% (32 cases); index 7% high and 11% (18 cases); dielectric constant κ 4% high and 24% (8 cases, and 2 with no value); Tauc gap 22% low and 29% (27 cases). Over amorphous materials of all sorts, they were 1% high and 2% for 50 bond lengths, and 1% high and 13% for 53 coordination numbers. Between like materials the Tauc gap did no better than predicting no change. There were too few cases to judge dielectric constant κ. No formation energy or thermal conductivity was compared.", "properties": {"density": {"bar": "met", "least_change_taken_as_resolved": "10%"}, "Young's modulus": {"bar": "missed, with an error in a change of 20%, against a bar of 13% and 44% for predicting no change", "least_change_taken_as_resolved": "22%"}, "refractive index": {"bar": "missed, with an error in a change of 11%, against a bar of 3.5% and 22% for predicting no change", "least_change_taken_as_resolved": "13%"}, "mean bond length": {"bar": "missed, with an error in a change of 2.7% among films, against a bar of 2% and 22% for predicting no change", "least_change_taken_as_resolved": "4%"}, "mean coordination number": {"bar": "missed, with an error in a change of 13% (15% among films), against a bar of 10% and 69% for predicting no change", "least_change_taken_as_resolved": "17%"}}, "failed": {"Tauc gap, between like materials": "an error in a change of 29%, against a bar of 9% and 24% for predicting no change"}}, "atoms_in_the_cell": {"Ge": 12, "S": 53, "Sb": 22, "Se": 13}, "density_g_per_cm3": 3.796, "youngs_modulus_gpa": 19.953, "mean_coordination": 2.52, "mean_bond_length_angstrom": 2.411, "formation_energy_ev_per_atom": -0.194, "static_dielectric_constant": 18.452, "refractive_index": 2.581, "tauc_gap_ev": 1.853, "bulk_modulus_gpa": 15.311, "shear_modulus_gpa": 7.777, "electronic_dielectric_constant": 8.392, "hse06_gap_between_levels_at_gamma_ev": 0.614, "failures": [], "structure_from_the_learned_potential": {"cubic_cell_side_angstrom": 13.922, "positions_angstrom": {"Ge": [[12.437, 9.558, 2.805], [10.322, 10.305, 0.181], [6.947, 1.209, 13.648], [3.438, 6.203, 2.709], [2.654, 13.147, 2.541], [3.275, 6.629, 9.913], [9.555, 3.667, 5.681], [2.818, 6.729, 6.247], [13.743, 0.639, 3.534], [4.654, 3.562, 6.467], [10.056, 2.403, 13.181], [1.597, 10.899, 12.664]], "S": [[2.956, 1.301, 3.22], [7.297, 10.217, 11.378], [12.682, 8.93, 8.705], [9.209, 1.92, 11.159], [8.022, 6.731, 2.439], [3.556, 11.776, 4.062], [13.007, 6.973, 5.844], [5.711, 2.08, 5.067], [0.983, 13.014, 12.572], [11.219, 7.729, 2.476], [2.105, 0.961, 8.692], [1.864, 6.079, 4.319], [11.783, 0.875, 9.672], [7.667, 8.513, 7.934], [11.529, 0.396, 3.59], [0.573, 9.189, 3.454], [3.824, 12.705, 0.752], [6.552, 13.753, 2.772], [1.476, 3.828, 12.274], [4.613, 5.163, 10.806], [13.352, 3.406, 7.902], [5.379, 2.211, 0.882], [12.152, 4.572, 10.924], [3.251, 10.35, 11.362], [2.033, 5.767, 8.174], [9.609, 2.784, 7.715], [5.85, 5.566, 13.854], [10.325, 12.111, 12.808], [4.674, 8.198, 9.266], [8.83, 2.459, 4.004], [0.484, 12.903, 2.208], [11.72, 3.903, 5.158], [0.455, 0.212, 5.642], [2.521, 3.202, 6.084], [10.57, 11.35, 9.715], [9.453, 13.341, 7.417], [13.619, 9.969, 11.672], [8.951, 1.214, 0.753], [7.663, 6.809, 11.268], [2.132, 6.055, 0.908], [5.356, 2.773, 8.423], [4.065, 1.66, 11.606], [9.964, 4.555, 13.676], [12.367, 10.771, 0.948], [2.454, 8.881, 6.489], [4.628, 4.372, 3.133], [10.4, 6.196, 8.573], [1.682, 9.631, 0.547], [12.234, 1.955, 13.376], [8.738, 10.54, 1.755], [0.04, 2.7, 2.84], [10.137, 11.483, 7.76], [3.722, 11.836, 7.647]], "Sb": [[12.444, 4.439, 13.356], [6.104, 12.272, 7.659], [12.848, 6.51, 8.283], [11.344, 2.756, 2.968], [5.467, 11.577, 2.499], [9.551, 7.527, 6.738], [9.315, 8.904, 3.557], [11.728, 1.608, 7.23], [6.512, 6.49, 9.119], [6.682, 4.211, 1.778], [8.244, 13.096, 4.411], [8.289, 12.433, 11.305], [13.861, 9.291, 5.856], [6.72, 7.713, 0.721], [12.99, 12.368, 10.935], [3.227, 3.042, 9.646], [9.109, 8.68, 10.689], [3.172, 12.94, 9.83], [3.16, 7.91, 13.514], [13.477, 2.62, 10.203], [2.872, 0.77, 5.643], [1.061, 9.469, 9.6]], "Se": [[2.574, 2.257, 13.144], [8.188, 5.592, 5.628], [6.936, 0.72, 6.36], [6.487, 12.88, 13.182], [5.084, 5.951, 6.215], [4.613, 8.243, 2.419], [5.868, 13.632, 9.812], [10.14, 8.187, 13.111], [1.509, 7.061, 11.452], [7.04, 10.853, 4.894], [7.214, 2.654, 11.747], [11.277, 10.598, 4.585], [0.569, 11.986, 8.782]]}}, "structure_relaxed_by_dft": {"cubic_cell_side_angstrom": 14.002, "positions_angstrom": {"Ge": [[12.542, 9.936, 2.579], [10.475, 10.603, 13.92], [7.093, 1.403, 13.768], [3.357, 6.312, 3.03], [2.69, 13.438, 2.477], [3.235, 6.437, 10.324], [9.638, 3.693, 5.89], [2.814, 6.635, 6.623], [13.846, 0.81, 3.474], [4.693, 3.485, 6.699], [10.183, 2.552, 13.262], [1.448, 11.0, 12.458]], "S": [[3.029, 1.454, 3.324], [7.206, 10.438, 11.583], [13.07, 8.437, 8.749], [9.289, 1.924, 11.286], [8.29, 6.932, 1.886], [3.457, 11.956, 3.98], [12.312, 7.309, 5.409], [5.74, 2.066, 5.255], [0.52, 13.029, 12.258], [11.431, 8.055, 2.064], [2.128, 0.574, 8.947], [1.808, 6.118, 4.67], [11.755, 0.722, 9.913], [7.545, 8.451, 8.305], [11.618, 0.614, 3.485], [0.513, 9.509, 3.458], [4.0, 13.056, 0.761], [6.62, 0.009, 2.918], [1.623, 3.513, 12.485], [4.562, 4.875, 11.084], [13.655, 2.922, 8.118], [5.42, 2.305, 0.922], [12.611, 4.568, 10.906], [3.413, 11.068, 11.364], [1.913, 5.746, 8.552], [9.714, 2.879, 7.962], [5.622, 5.717, 0.123], [10.468, 12.391, 12.58], [4.667, 8.013, 9.736], [8.885, 2.517, 4.198], [0.549, 13.327, 1.941], [11.834, 3.851, 5.444], [0.464, 0.154, 5.532], [2.548, 3.091, 6.432], [10.487, 10.523, 9.42], [9.338, 13.173, 7.763], [13.829, 9.798, 11.513], [9.037, 1.547, 0.88], [7.758, 6.858, 11.511], [1.949, 6.282, 1.278], [5.437, 2.677, 8.635], [4.24, 1.419, 11.696], [10.15, 4.748, 13.556], [12.463, 11.194, 0.764], [2.27, 8.789, 6.672], [4.51, 4.434, 3.339], [10.464, 6.419, 8.598], [1.892, 10.037, 0.415], [12.354, 2.079, 13.514], [8.837, 10.707, 1.474], [0.068, 2.934, 2.954], [10.016, 11.274, 7.624], [4.076, 11.553, 7.329]], "Sb": [[12.617, 4.564, 13.37], [6.471, 12.145, 7.631], [12.765, 6.275, 7.629], [11.499, 3.025, 3.091], [5.486, 11.857, 2.553], [9.475, 7.715, 6.809], [9.357, 8.868, 3.088], [11.733, 1.479, 7.469], [6.495, 6.33, 9.428], [6.532, 4.305, 1.927], [8.334, 13.441, 4.551], [8.298, 12.661, 11.309], [13.372, 9.554, 5.663], [6.39, 7.93, 0.805], [13.024, 11.968, 10.559], [3.28, 2.826, 9.802], [8.825, 8.884, 10.72], [3.323, 12.567, 9.384], [3.064, 7.898, 13.808], [13.549, 2.326, 10.485], [2.891, 0.692, 5.662], [1.402, 9.059, 9.079]], "Se": [[2.841, 2.039, 13.301], [8.346, 5.682, 5.59], [7.045, 0.75, 6.556], [6.782, 13.108, 13.369], [5.088, 5.909, 6.531], [4.629, 8.314, 2.842], [5.661, 13.523, 9.87], [10.517, 8.55, 12.752], [1.511, 7.022, 11.853], [7.045, 11.156, 5.067], [7.311, 2.771, 11.829], [11.422, 10.94, 4.423], [0.818, 11.566, 8.46]]}}, "run_times": ["melt and quench on a learned NEP in LAMMPS, and an anneal on PET-MAD-S 1.6, 6 runs (100 atoms): 1,151 to 1,199 s each on 4 vCPUs (AMD EPYC).", "r²SCAN+rVV10 relaxation in VASP, 6 runs (100 atoms): 498 to 2,830 s each on 16 vCPUs (AMD EPYC).", "r²SCAN response to a field in VASP, 4 runs (100 atoms): 1,514 to 2,933 s each on 16 vCPUs (AMD EPYC).", "r²SCAN+rVV10 force constants in VASP, 4 runs (100 atoms): 380 to 635 s each on 16 vCPUs (AMD EPYC, Intel Xeon).", "r²SCAN+rVV10 elastic constants in VASP, 5 runs (100 atoms): 832 to 1,408 s each on 16 vCPUs (AMD EPYC, Intel Xeon).", "HSE06 levels in VASP, 4 runs (100 atoms): 148 to 256 s each on 16 vCPUs (AMD EPYC, Intel Xeon).", "r²SCAN optical spectrum in VASP, 4 runs (100 atoms): 360 to 624 s each on 16 vCPUs (AMD EPYC, Intel Xeon).", "r²SCAN+rVV10 elastic constants in VASP, with no result: 1,074 s on 16 vCPUs (AMD EPYC)."]}